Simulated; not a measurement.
{"material": "amorphous SiO₂/largely crystalline HfO₂ with an oxide layer of 50% Mg and 50% Po, at 10.9×10¹⁴ cations/cm²", "family": "thinner and thicker dipole layers between amorphous silica and largely crystalline hafnia", "design": {"dopant": "Mg", "codopant": "Po", "share": 50, "cations": 12}, "added_cations_1e14_per_cm2": {"Mg": 5.44, "Po": 5.44}, "method": "Learned potentials made this structure. NEP89 quenched the two films, and PET-MAD relaxed them, and then, with every mass set to 25 u, melted the middle of the stack at 5000 K, held it at 3200 K for 4.5 ps, cooled it to 1400 K in 9 ps and then to 100 K, and relaxed it. r²SCAN at 500 eV (PAW, Γ point, dipole correction) then relaxed it for up to 12 steps, towards 0.12 eV/Å. Atoms tagged 0 stayed where the potentials put them, and those tagged 2 moved as one body. The undoped stacks' and crystalline oxides' values were calculated beforehand in the DFT code, with the same PAW files. A threshold shift is the vacuum step of a blank, which is the same stack with a layer of HfO₂, less this stack's. The blank's layer has as many cations as this one. What HSE06 adds to the blank is taken from a blank with eight. No cell was tested for whether bonds still join the silica to the hafnia.", "check_against_measurements": "At this dose the method failed its check. With La, Al and Y, mean shifts from the blank were 0.37 V off, where predicting no shift gives 0.29, though the three came out in the measured order. From the stack with no layer, which wasn't the check's zero, they were 0.20 V off. The measured values were interpolated or scaled from other doses, and the other elements and quantities are unchecked at this one. Measured with Mg alone, in other stacks: −0.2 V (Ritzenthaler et al., ICICDT 2015) and −0.5 V (Sato et al., VLSI Symposium 2008), both at unknown doses. No measured shift was compared for Po.", "limits": "There is no silicon channel, gate metal or fixed charge, and the layer was put at the interface by hand. The potentials have no explicit long-range electrostatics. PET-MAD's energies favour large dipoles more than r²SCAN's do, so it probably exaggerates differences between layers. The slab's free faces can set its gap. The melt's height is fixed by an assumed volume for each oxide, which the added thickness mostly repeats.", "note": "This is one small glass. Its step scatters from glass to glass by 0.6 to 1.2 V, depending on the layer, so only the mean of many is a prediction. A state's shares are as the DFT code divides it among the atoms, and another division would give other shares.", "zero_of_the_shifts": "The blank only adds HfO₂ to HfO₂, which should shift nothing, yet its vacuum step lies 0.41 ± 0.05 V from that of the stack with no layer, for an unknown cause. So the zero of these shifts is unsure by about that much, and those from the blank were mostly more negative than the measured ones.", "threshold_shift_of_all_cells_V": {"mean": -0.661, "standard_error": 0.072, "cells": 127, "mean_from_the_stack_with_no_layer": -0.252}, "r2SCAN": {"vacuum_step_hafnia_less_silica_eV": 0.239, "slab_gap_eV": 2.063, "highest_filled_state_shares": {"Si": 0.0, "O": 0.93, "Hf": 0.04, "Mg": 0.02, "Po": 0.01}, "lowest_empty_state_shares": {"Si": 0.53, "O": 0.46, "Hf": 0.0, "Mg": 0.0, "Po": 0.0}, "threshold_shift_V": -2.001, "largest_force_left_eV_per_angstrom": 0.092, "dopants": {"Mg": {"effective_coordination_number": 4.12, "oxygen_bond_angstrom": 1.98, "share_of_its_oxygens_on_Si": 0.27, "share_of_its_oxygens_on_Hf": 0.73}, "Po": {"effective_coordination_number": 3.57, "oxygen_bond_angstrom": 2.075, "share_of_its_oxygens_on_Si": 0.33, "share_of_its_oxygens_on_Hf": 0.62}}, "Si_O_Si_bridges": 39, "oxygens_on_one_Si": 17, "O_O_bonds": 0}, "structure_from_the_learned_potentials": {"cell_angstrom": [10.5, 10.5, 30.0], "elements": "Si O O Si O O O O O O O O O O Si O O O O Si O Si O Si O O O Si O O Si O Si Si O O O O O Si O O Si Si Si Si Si O O O O O O Si Si O O O Si Si Si Si O O O O O O Si Si O O O O Hf O O Hf Hf O O Hf O O O O O Hf Hf O O Hf Hf O O Hf O O O O O Hf O O O Hf Hf Hf O O Hf O O O Hf O O O O O O O O Hf O Hf Hf Hf Hf O O O O O O O O Hf Hf Hf Hf O O O Mg O O Po O O Mg O Po Mg O Mg Po Po O O Po O O O Mg O O O O O Po O Mg O", "tags": "100111110011010010000000101011011001100100010100000110010011110011111001221221222221111112221121211121212221121212221122112211212111221212221111111111111111111111111111111111", "positions_angstrom": [[5.825, 5.686, 9.929], [6.033, 1.217, 6.383], [3.886, 8.082, 8.699], [4.36, 1.66, 16.518], [2.798, 10.071, 11.084], [4.592, 0.211, 12.9], [10.445, 0.668, 9.198], [6.106, 4.157, 10.504], [4.447, 2.524, 8.109], [1.002, 2.716, 5.346], [8.783, 9.846, 20.505], [8.897, 4.262, 12.246], [8.086, 0.843, 8.068], [1.477, 8.045, 9.857], [3.244, 1.565, 8.639], [6.092, 9.52, 7.915], [3.268, 5.176, 12.829], [9.304, 9.105, 8.117], [6.905, 5.936, 6.111], [1.547, 9.244, 5.95], [5.449, 5.414, 8.362], [9.769, 4.477, 8.578], [0.288, 3.91, 7.478], [2.596, 6.413, 6.073], [9.129, 0.14, 13.38], [10.462, 9.365, 5.67], [8.416, 9.809, 10.393], [6.982, 0.121, 7.085], [2.628, 7.612, 12.118], [4.537, 6.241, 10.811], [2.14, 1.703, 5.961], [1.015, 4.337, 11.822], [3.854, 6.561, 12.237], [4.805, 9.402, 8.886], [7.857, 9.764, 6.017], [10.058, 3.156, 9.866], [0.577, 9.33, 12.071], [8.753, 5.523, 7.888], [1.642, 5.239, 5.475], [0.63, 1.751, 10.147], [5.622, 3.816, 6.21], [9.032, 7.354, 6.054], [8.516, 5.862, 6.324], [7.722, 3.683, 13.272], [4.952, 2.414, 6.559], [0.127, 0.23, 12.801], [9.152, 8.893, 6.482], [4.192, 6.049, 6.053], [2.104, 0.169, 5.409], [2.278, 7.878, 5.368], [9.487, 4.816, 5.463], [2.2, 2.019, 9.898], [0.272, 1.446, 11.688], [5.515, 5.344, 6.726], [2.284, 7.912, 8.45], [5.239, 9.486, 10.463], [2.138, 6.531, 7.628], [2.01, 1.713, 7.597], [9.017, 10.41, 9.055], [1.872, 8.752, 11.288], [2.084, 4.069, 13.067], [10.073, 4.349, 11.182], [3.814, 0.082, 8.477], [1.738, 9.137, 7.553], [9.948, 5.44, 9.95], [1.053, 0.625, 14.075], [7.045, 6.661, 9.966], [4.667, 1.495, 10.593], [4.351, 0.073, 11.336], [0.465, 4.179, 5.888], [3.65, 2.209, 5.611], [4.911, 7.188, 13.308], [7.407, 10.083, 24.588], [2.159, 3.072, 24.605], [2.368, 8.316, 20.441], [2.159, 10.077, 24.593], [4.602, 6.569, 24.654], [4.989, 9.942, 19.12], [6.031, 3.072, 23.114], [9.846, 3.076, 24.651], [7.406, 3.08, 24.581], [0.786, 10.078, 23.121], [9.848, 6.579, 24.645], [4.7, 1.482, 19.616], [3.863, 5.162, 18.737], [2.81, 2.666, 12.903], [1.119, 3.13, 17.131], [10.124, 6.342, 19.377], [5.328, 3.583, 19.307], [2.158, 6.579, 24.604], [4.602, 3.067, 24.649], [0.788, 3.079, 23.13], [2.748, 4.544, 17.223], [3.53, 10.004, 20.627], [10.171, 4.827, 22.836], [6.324, 4.205, 15.817], [2.195, 8.325, 22.642], [0.996, 9.981, 20.971], [1.137, 9.992, 16.914], [8.577, 6.786, 20.398], [7.443, 8.327, 22.636], [8.36, 7.556, 16.001], [10.17, 8.328, 22.83], [1.003, 6.505, 21.013], [2.198, 4.83, 22.648], [8.701, 8.328, 24.218], [3.451, 1.32, 24.227], [2.913, 1.488, 20.599], [6.972, 6.178, 15.954], [7.445, 4.835, 22.632], [7.566, 1.116, 20.494], [4.602, 10.07, 24.652], [8.284, 7.902, 12.376], [9.848, 10.078, 24.644], [8.698, 1.327, 24.216], [7.442, 1.328, 22.63], [2.992, 8.135, 15.51], [6.122, 8.306, 19.162], [10.17, 1.33, 22.832], [4.915, 1.32, 22.83], [1.596, 1.353, 19.08], [7.328, 8.994, 14.839], [4.92, 4.824, 22.839], [3.45, 8.319, 24.227], [3.599, 6.758, 20.84], [0.306, 3.075, 19.17], [8.698, 4.827, 24.219], [0.961, 1.174, 16.132], [6.032, 10.073, 23.119], [3.738, 3.396, 20.761], [4.365, 5.283, 15.896], [2.982, 1.386, 15.686], [2.195, 1.332, 22.642], [4.918, 8.321, 22.836], [1.188, 3.166, 20.98], [7.408, 6.578, 24.598], [6.725, 2.961, 20.786], [0.789, 6.578, 23.127], [6.037, 6.574, 23.124], [3.454, 4.82, 24.232], [2.592, 5.038, 20.602], [9.442, 1.687, 19.783], [0.835, 8.099, 18.994], [3.949, 2.884, 17.545], [3.036, 0.986, 13.807], [8.502, 9.203, 17.225], [7.128, 2.326, 12.503], [10.383, 5.17, 15.802], [1.394, 4.904, 18.936], [4.87, 0.251, 17.154], [8.395, 7.81, 10.444], [8.154, 3.604, 14.827], [7.665, 0.456, 16.647], [2.004, 8.272, 17.22], [6.55, 3.753, 17.678], [7.781, 4.889, 20.623], [4.762, 7.335, 15.368], [7.434, 9.579, 12.852], [6.24, 10.152, 20.998], [5.999, 5.339, 20.086], [10.36, 10.229, 19.266], [9.754, 6.807, 14.777], [9.374, 4.423, 19.526], [9.447, 6.504, 17.416], [4.935, 6.788, 19.343], [6.328, 4.534, 13.417], [7.061, 0.679, 18.579], [3.495, 8.386, 18.648], [5.447, 2.338, 15.499], [1.335, 4.232, 14.477], [5.217, 3.085, 12.01], [9.487, 1.38, 16.736], [7.498, 8.406, 20.565], [1.56, 6.075, 16.536]]}, "structure_after_r2SCAN": {"cell_angstrom": [10.5, 10.5, 30.0], "elements": "Si O O Si O O O O O O O O O O Si O O O O Si O Si O Si O O O Si O O Si O Si Si O O O O O Si O O Si Si Si Si Si O O O O O O Si Si O O O Si Si Si Si O O O O O O Si Si O O O O Hf O O Hf Hf O O Hf O O O O O Hf Hf O O Hf Hf O O Hf O O O O O Hf O O O Hf Hf Hf O O Hf O O O Hf O O O O O O O O Hf O Hf Hf Hf Hf O O O O O O O O Hf Hf Hf Hf O O O Mg O O Po O O Mg O Po Mg O Mg Po Po O O Po O O O Mg O O O O O Po O Mg O", "tags": "100111110011010010000000101011011001100100010100000110010011110011111001221221222221111112221121211121212221121212221122112211212111221212221111111111111111111111111111111111", "positions_angstrom": [[5.892, 5.638, 9.918], [6.033, 1.217, 6.383], [3.886, 8.082, 8.699], [4.948, 1.631, 16.218], [2.971, 10.082, 11.19], [4.913, 0.16, 12.87], [10.45, 0.672, 9.207], [6.127, 4.106, 10.486], [4.447, 2.524, 8.109], [1.002, 2.716, 5.346], [9.485, 9.776, 20.293], [9.276, 4.376, 12.204], [8.086, 0.843, 8.068], [1.556, 8.093, 9.895], [3.244, 1.565, 8.639], [6.092, 9.52, 7.915], [3.515, 5.198, 12.866], [9.304, 9.105, 8.117], [6.905, 5.936, 6.111], [1.547, 9.244, 5.95], [5.449, 5.414, 8.362], [9.769, 4.477, 8.578], [0.288, 3.91, 7.478], [2.596, 6.413, 6.073], [9.374, 0.084, 13.543], [10.462, 9.365, 5.67], [8.422, 9.834, 10.397], [6.982, 0.121, 7.085], [2.787, 7.598, 12.125], [4.61, 6.245, 10.744], [2.14, 1.703, 5.961], [1.394, 4.347, 11.562], [4.048, 6.582, 12.214], [4.805, 9.402, 8.886], [7.857, 9.764, 6.017], [10.17, 3.167, 9.868], [0.735, 9.343, 12.111], [8.753, 5.523, 7.888], [1.642, 5.239, 5.475], [0.662, 1.728, 10.16], [5.622, 3.816, 6.21], [9.032, 7.354, 6.054], [8.516, 5.862, 6.324], [8.125, 3.683, 13.154], [4.952, 2.414, 6.559], [0.327, 0.242, 12.86], [9.152, 8.893, 6.482], [4.192, 6.049, 6.053], [2.104, 0.169, 5.409], [2.278, 7.878, 5.368], [9.487, 4.816, 5.463], [2.246, 1.954, 9.919], [0.347, 1.439, 11.712], [5.515, 5.344, 6.726], [2.284, 7.912, 8.45], [5.337, 9.444, 10.421], [2.138, 6.531, 7.628], [2.01, 1.713, 7.597], [9.021, 10.415, 9.056], [2.024, 8.756, 11.329], [2.354, 4.05, 12.897], [10.388, 4.417, 11.09], [3.814, 0.082, 8.477], [1.738, 9.137, 7.553], [10.129, 5.474, 9.864], [1.364, 0.67, 14.028], [7.154, 6.564, 9.952], [4.856, 1.498, 10.627], [4.556, 0.063, 11.324], [0.465, 4.179, 5.888], [3.65, 2.209, 5.611], [5.217, 7.218, 13.146], [8.134, 10.033, 24.353], [2.886, 3.022, 24.37], [3.081, 8.278, 20.217], [2.886, 10.026, 24.358], [5.329, 6.519, 24.419], [5.693, 9.916, 18.864], [6.758, 3.022, 22.879], [10.573, 3.026, 24.416], [8.133, 3.029, 24.346], [1.513, 10.027, 22.886], [10.575, 6.529, 24.41], [5.3, 1.428, 19.321], [4.529, 5.109, 18.505], [3.145, 2.673, 12.746], [1.714, 3.169, 16.902], [10.785, 6.316, 19.221], [5.976, 3.496, 19.073], [2.886, 6.529, 24.369], [5.329, 3.016, 24.414], [1.515, 3.028, 22.895], [3.336, 4.526, 17.035], [4.246, 9.947, 20.371], [10.898, 4.776, 22.601], [6.798, 4.191, 15.664], [2.922, 8.274, 22.406], [1.748, 10.008, 20.715], [1.655, 9.928, 16.759], [9.244, 6.734, 20.241], [8.17, 8.276, 22.401], [8.844, 7.532, 15.937], [10.897, 8.278, 22.595], [1.719, 6.469, 20.783], [2.925, 4.779, 22.413], [9.428, 8.277, 23.983], [4.178, 1.269, 23.992], [3.533, 1.416, 20.327], [7.46, 6.13, 15.941], [8.172, 4.784, 22.397], [8.296, 1.061, 20.315], [5.329, 10.019, 24.417], [8.444, 7.917, 12.371], [10.575, 10.027, 24.409], [9.425, 1.277, 23.98], [8.169, 1.277, 22.395], [3.525, 8.14, 15.323], [6.84, 8.261, 18.838], [10.897, 1.28, 22.596], [5.642, 1.27, 22.595], [2.249, 1.328, 18.728], [7.492, 8.862, 14.83], [5.647, 4.773, 22.604], [4.178, 8.269, 23.992], [4.32, 6.721, 20.58], [0.932, 3.038, 18.953], [9.425, 4.776, 23.984], [1.54, 1.169, 16.096], [6.759, 10.022, 22.884], [4.394, 3.326, 20.505], [4.869, 5.258, 15.686], [3.514, 1.299, 15.503], [2.922, 1.281, 22.407], [5.646, 8.27, 22.601], [1.859, 3.084, 20.726], [8.135, 6.528, 24.362], [7.377, 2.887, 20.541], [1.516, 6.527, 22.892], [6.764, 6.523, 22.889], [4.181, 4.77, 23.997], [3.298, 5.002, 20.377], [10.119, 1.646, 19.585], [1.481, 8.082, 18.805], [4.563, 2.87, 17.237], [3.307, 0.96, 13.639], [9.185, 9.331, 16.88], [7.567, 2.349, 12.336], [10.842, 5.124, 15.713], [2.05, 4.887, 18.729], [5.575, 0.278, 16.862], [8.379, 7.841, 10.459], [8.601, 3.568, 14.688], [8.304, 0.587, 16.5], [2.588, 8.252, 17.033], [7.191, 3.484, 17.407], [8.446, 4.827, 20.397], [5.265, 7.322, 15.207], [7.655, 9.578, 12.942], [6.929, 10.096, 20.738], [6.701, 5.259, 19.762], [11.04, 10.161, 19.044], [10.125, 6.708, 14.654], [10.017, 4.403, 19.254], [10.024, 6.591, 17.307], [5.64, 6.733, 19.06], [6.727, 4.525, 13.328], [7.695, 0.611, 18.405], [4.165, 8.346, 18.377], [5.916, 2.34, 15.101], [1.406, 4.109, 14.178], [5.566, 2.996, 12.08], [10.108, 1.494, 16.716], [8.169, 8.369, 20.329], [2.096, 5.977, 16.235]]}, "run_times": ["melt and quench of 2 cells with the learned potential PET-MAD, 64 runs (174 atoms): 2,159 to 5,844 s each on 4 vCPUs (AMD EPYC, Intel Xeon).", "r²SCAN relaxation, 128 runs (174 atoms): 508 to 2,954 s each on 16 vCPUs (AMD EPYC, Intel Xeon).", "HSE06 single point, 4 runs (174 atoms): 959 to 1,443 s each on 16 vCPUs (AMD EPYC)."]}